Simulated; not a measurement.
{"subject": "Segregation of F as an interstitial to the coincidence interface of C54 TiSi2(001) with N-terminated TiN(111)", "series": ["Guests as interstitials at the coincidence interface of C54 TiSi2(001) with N-terminated TiN(111), in which the guest changes", "F as an interstitial at the interfaces of TiSi2 (C54), in which the other material or the faces that meet changes"], "method": "Plane-wave PAW r²SCAN, at a cutoff of 570 eV, with no spin–orbit coupling, zero-point energy or entropy. The periodic cell has 253 sites and one guest for every 1.38 nm² of the interface, 12.6 Å from its images. Its size is fixed, and its second interface, whose atoms are held, is 11.9 Å away across the TiSi2. The learned potential PET-MAD proposed forms at the interface from 66 starts. r²SCAN relaxed 7 of those forms, mostly the likeliest to be lowest. The perfect crystal, in a cell of 96 sites, was searched likewise. The potential also started the guest on the host's sites, with that atom pushed into a hole or onto the face, and in further holes. Forms that DFT found lower from those are included. Throughout, the perfect crystal included, the guest is an added atom. It may prefer another sort of site, which isn't compared here. A guest beside a vacancy wasn't tried, and a large one may lie lower there. Nor was it tried on the sites of the TiN or inside that, where it may lie lower. Relaxations ran to 0.015 eV/Å, looser than the program's default, on 4 k-points with a Gaussian smearing of 0.25 eV. Each energy is a single point on 21 k-points, at a smearing of 0.15 eV, with a search for lower electronic states, extrapolated to no smearing. In those the program solves a few k-points and interpolates to the rest, which isn't its default, and the search's trials take a coarser mesh. The other cells' meshes are about as dense. The other methods are such single points on r²SCAN's lowest structures, scaled to their own volume of TiSi2: PBEsol (510 eV, lengths × 0.996) and RPBE (510 eV, lengths × 1.0114). Neighbours are an element's atoms up to 1.25 times as far as its nearest. A segregation energy is a form's energy less that of the guest's lowest form in the perfect crystal, so a negative one means that the interface binds it. Whether the guest would dissolve or precipitate isn't tested.", "known_errors": "In our tests on 6 cases at interfaces, twice the area moved the lowest segregation energy by 0.04 eV on average (8% of the mean size, and at most 0.11 eV), and the change in the work of separation by 0.07 eV on average (8% of the mean size, and at most 0.18 eV). Harder searches on other potentials found a form over 0.05 eV lower, in the bulk or at the interface, in none of 20 random cases, and on the faces in 4 of 20. None of those tests had a compound wire or SiO2. An added guest in a conducting compound has many forms. ", "lab_check": "Too few measurements could be compared to pass or fail our segregation energies at interfaces. Against the only one, a loosely measured enthalpy at Al's interface with Al₂O₃, r²SCAN bound the guest too weakly, by 57% of the measured size.", "clean_interface": {"method": "r²SCAN", "surface_cells_of_wire_and_partner": [7, 19], "angle_between_their_shortest_lattice_vectors_deg": 4.2, "wire_strain_percent": 0, "partner_principal_strains_percent": [-3.1, -3.6], "wire_thickness_A": 11.9, "partner_thickness_A": 9.1, "wire_atoms_in_a_full_layer": 21, "wire_atoms_added_at_the_interface": -6, "wires_outer_layers": [{"atoms": 15, "spacing_from_the_partners_first_layer_A": 1.25}], "pairs_across_the_interface": {"Si-N": {"shortest_A": 1.71, "within_2.18_A": {"pairs_per_nm2": 8.7, "mean_A": 1.79}}, "Si-Ti": {"shortest_A": 2.63, "within_3.25_A": {"pairs_per_nm2": 7.3, "mean_A": 2.9}}, "Ti-N": {"shortest_A": 1.96, "within_2.77_A": {"pairs_per_nm2": 17.4, "mean_A": 2.04}}, "Ti-Ti": {"shortest_A": 2.81, "within_3.84_A": {"pairs_per_nm2": 17.4, "mean_A": 2.94}}}, "parted_face": "The faces keep the interface's own arrangement or number of atoms, so they aren't both perfect.", "work_of_adhesion_against_a_perfect_face_J_m2": 3.46, "work_of_parting_one_layer_within_the_wire_J_m2": 2.88, "doubts": ["Some of these results are doubtful; see the notes after them."], "found_by": "learned potentials' searches over translations and the number of the wire's formula units, with the lowest forms relaxed in r²SCAN. The orientation and termination were chosen, and the interface was kept sharp.", "antisites": "The clean interface already has Ti on a site of the crystal's Si (0.5 Å from the plane) and Si on sites of the crystal's Ti (2.7 to 3.0 Å from the plane). Sites here are named by their atoms in the clean cell. So a guest or vacancy in such an atom's place is really on the other sublattice, and its binding includes that antisite's removal, while the other element in its place restores the crystal's order.", "notes_on_the_results": {"doubts": ["At this strain the bare N-terminated face is metastable. "]}}, "in_the_perfect_crystal": [{"form": "interstitial", "r²SCAN": {"nearest_site_of_the_clean_cell_A": 1.02, "guest_to_neighbours_A": {"Si": [1.73], "Ti": [1.97, 2.13]}, "guest_Voronoi_volume_A3": 11.0, "largest_move_of_the_host_A": 0.84, "guest_Bader_charge_e": -0.95}}, {"form": "interstitial", "r²SCAN": {"nearest_site_of_the_clean_cell_A": 1.15, "guest_to_neighbours_A": {"Si": [1.77, 2.12], "Ti": [2.27, 2.3]}, "guest_Voronoi_volume_A3": 11.3, "largest_move_of_the_host_A": 0.8, "guest_Bader_charge_e": -0.98, "above_the_lowest_eV": 0.03}}], "at_the_interface": [{"form": "interstitial, 1.6 Å from the plane", "such_places_per_nm2": 0.73, "r²SCAN": {"nearest_site_of_the_clean_cell_A": 1.75, "guest_to_neighbours_A": {"Si": [1.71], "Ti": [2.21]}, "guest_Voronoi_volume_A3": 13.8, "largest_move_of_the_host_A": 1.31, "guest_Bader_charge_e": -0.94, "segregation_energy_eV": -2.79}}, {"form": "interstitial, 1.2 Å from the plane", "such_places_per_nm2": 0.73, "r²SCAN": {"nearest_site_of_the_clean_cell_A": 1.5, "guest_to_neighbours_A": {"Si": [1.72], "Ti": [2.27, 2.78], "N": [2.31, 2.66, 2.77]}, "guest_Voronoi_volume_A3": 13.3, "largest_move_of_the_host_A": 0.94, "guest_Bader_charge_e": -0.94, "segregation_energy_eV": -2.76}}, {"form": "interstitial, 1.3 Å from the plane", "such_places_per_nm2": 0.73, "r²SCAN": {"nearest_site_of_the_clean_cell_A": 1.38, "guest_to_neighbours_A": {"Si": [1.69], "Ti": [2.02]}, "guest_Voronoi_volume_A3": 12.5, "largest_move_of_the_host_A": 0.35, "guest_Bader_charge_e": -0.93, "segregation_energy_eV": -2.66}}, {"form": "interstitial, 1.2 Å from the plane", "such_places_per_nm2": 0.73, "r²SCAN": {"nearest_site_of_the_clean_cell_A": 1.46, "guest_to_neighbours_A": {"Si": [1.79, 1.88], "N": [2.44, 2.5, 2.89]}, "guest_Voronoi_volume_A3": 13.0, "largest_move_of_the_host_A": 0.68, "guest_Bader_charge_e": -0.97, "segregation_energy_eV": -2.43}}, {"form": "interstitial, 1.3 Å from the plane", "such_places_per_nm2": 0.73, "r²SCAN": {"nearest_site_of_the_clean_cell_A": 1.93, "guest_to_neighbours_A": {"Ti": [1.98, 2.07], "Si": [2.36, 2.62, 2.64, 2.66], "N": [2.45, 2.54, 2.67]}, "guest_Voronoi_volume_A3": 11.9, "largest_move_of_the_host_A": 0.33, "guest_Bader_charge_e": -0.83, "segregation_energy_eV": -2.4}}, {"form": "interstitial, 1.1 Å from the plane", "such_places_per_nm2": 0.73, "r²SCAN": {"nearest_site_of_the_clean_cell_A": 1.37, "guest_to_neighbours_A": {"Si": [1.74], "Ti": [1.98], "N": [2.37, 2.59, 2.61]}, "guest_Voronoi_volume_A3": 12.7, "largest_move_of_the_host_A": 0.92, "guest_Bader_charge_e": -0.9, "segregation_energy_eV": -2.14}}], "lowest_form": {"segregation_energy_eV": {"r²SCAN": -2.79, "PBEsol": -2.73, "RPBE": -2.69}, "agreement": "The methods agree on the sign. In r²SCAN, PBEsol and RPBE the interface binds the guest. They span 0.10 eV, or 4% of the largest."}, "cohesion": {"method": "The cell is parted between its two materials by 13 Å of vacuum, with a dipole correction, and relaxed. The change in the work of separation is the guest's energy on the faces less that in its lowest form at the interface (Rice and Wang's measure), so a positive one strengthens it and a negative one embrittles it. This is ideal brittle parting, with no plasticity, and it matters only as far as the guest gathers there. r²SCAN relaxed 7 forms on the faces, all but one from the potential. The two materials stay joined at the cell's second interface.", "lab_check": "This sort missed its lab check, of the sign of a guest's effect on adhesion. With the guest in the lowest form that counted on either face, r²SCAN (in some cases r²SCAN+rVV10) had the right sign in 12 of 13 cases where it lowers a measured adhesion, and in 6 of 11 where it raises one (3 of 11 before we found values on oxides' faces unsound, and stopped counting them). With the guest kept on the wire's face those were 9 of 13 and 9 of 11. Most of the measurements are loose, and a bare face can be far more reactive than a real one.", "doubts": ["Some of these results are doubtful; see the notes after them."], "with_the_guest_on_the_face_of_the_wire": {"form": "added, 0.4 Å beneath the outermost plane of the face of TiSi2, though open to the vacuum, with an atom of Si pushed out of its site", "r²SCAN": {"site_without_the_guest": {"neighbours": "2 Si at a mean 2.52 Å and 3 Ti at a mean 2.62 Å"}, "guest_to_the_pushed_atom_A": 4.04, "guest_off_that_site_A": 1.79, "guest_to_neighbours_A": {"Ti": [1.95, 2.02]}, "largest_move_of_the_host_but_for_the_pushed_atom_A": 1.75, "guest_Bader_charge_e": -0.76, "change_in_work_function_eV": 0.16, "segregation_energy_eV": -5.58}, "change_in_work_of_separation_eV_per_guest": {"r²SCAN": -2.79, "PBEsol": -2.61, "RPBE": -2.85}, "at_this_coverage": {"r²SCAN": {"J_m2": -0.32, "percent_of_the_clean_work": -7.5}}, "agreement": "The methods agree on the sign. In r²SCAN, PBEsol and RPBE it lowers the work of separation of the interface. They span 0.24 eV, or 8% of the largest."}, "with_the_guest_on_the_face_of_the_other_material": {"form": "added, on an atom of Ti that has come out through the N layer of the face of TiN", "r²SCAN": {"guest_to_neighbours_A": {"Ti": [1.77]}, "largest_move_of_the_host_A": 0.12, "guest_Bader_charge_e": -0.63, "change_in_work_function_eV": 1.27, "segregation_energy_eV": -3.76}, "change_in_work_of_separation_eV_per_guest": {"r²SCAN": -0.97, "PBEsol": -0.93, "RPBE": -1.38}, "at_this_coverage": {"r²SCAN": {"J_m2": -0.11, "percent_of_the_clean_work": -2.6}}, "agreement": "The methods agree on the sign. In r²SCAN, PBEsol and RPBE it lowers the work of this parting, which isn't the easiest. They span 0.45 eV, or 33% of the largest."}, "notes_on_the_results": {"doubts": ["In a form that counts on the faces, the pushed Si atom lies 4.0 Å from the guest. So they're nearly two separate defects, which may gain more by parting further than was allowed.", "A form that counts on the faces moves three or more of the host's atoms by over 0.6 Å in this narrow cell, so its energy may depend on the coverage. ", "Relaxed again without the guest, the host of the form on the TiN ends in another form, 0.46 eV below the clean parted cell in r²SCAN. The guest's energies there count from that host. If it takes that form only once the guest has gone, they're too high by as much.", "In r²SCAN and RPBE, on the faces, the cell without the guest is magnetic, which may be an artefact.", "The clean TiSi2 parts more easily within itself, so this isn't where the joint would break, and its own atoms may also gain by staying on the other face.", "So its faces are metastable, and the value of a guest that disturbs them is unsure by up to about 3.9 eV."]}}, "structure": {"about": "The lowest form at the interface, relaxed in r²SCAN, in Å, from the guest outwards. The interface is normal to z.", "cell": [[11.873, 4.132, 0.0], [2.315, 12.397, 0.0], [0.306, 0.094, 21.004]], "atoms": "F 0.00 0.00 0.00; Si 0.24 -1.48 -0.82; Ti -0.46 1.88 1.08; Si 0.93 2.23 -1.07; N 0.92 1.09 2.24; Si -2.13 -1.40 1.05; N -0.88 -1.35 2.27; Si -2.63 0.33 -0.89; Si 2.75 0.28 -1.11; Si 1.37 -2.69 0.93; Ti 2.45 1.79 1.09; N -1.99 1.31 2.22; Si -1.63 2.74 -1.04; Ti -2.10 -2.36 -1.26; Si 0.24 0.44 -3.38; N 2.09 -1.63 2.19; Ti -0.61 0.33 3.39; Ti 2.66 -2.43 -1.23; Ti 3.65 -0.89 1.06; Si -1.92 -0.92 -3.30; Ti 2.21 0.10 3.41; Ti 0.39 -2.27 -3.37; Si 0.32 -3.82 -1.43; Ti 0.57 -2.24 3.42; Ti -3.38 2.22 0.99; N -0.34 3.67 2.09; Ti -2.10 1.73 -3.28; N -3.55 -1.12 2.12; Si 2.75 -0.93 -3.32; N 0.53 -4.00 1.87; N 3.84 0.84 2.23; Ti 2.65 1.79 -3.21; Ti 0.98 2.77 3.48; Si 0.33 3.18 -3.28; Si 2.99 3.36 -1.02; Ti 1.29 4.36 1.03; Ti -2.29 -2.09 3.54; N 0.73 -0.61 4.68; N 2.54 3.43 2.25; Si -4.50 -1.23 -1.24; Si -2.84 -3.86 0.66; Si 0.15 4.73 -1.15; Ti -3.42 0.56 3.42; Ti -1.82 2.98 3.43; N -2.40 -3.75 2.34; Ti -1.80 4.63 0.89; Ti -5.03 -0.16 0.99; N -0.51 2.01 4.70; Si -4.64 1.75 -1.48; N -2.12 -0.39 4.71; Si 4.97 -0.92 -1.17; Si -1.75 -4.96 -1.08; Si 3.54 -4.07 0.56; Si -2.00 -3.73 -3.41; Si -0.25 -5.35 0.93; Ti 5.06 1.72 -1.11; N -3.22 3.84 2.18; N -4.84 1.46 2.16; Ti 3.54 -2.51 3.44; N 2.37 1.78 4.69; Si -4.50 0.21 -3.39; N -0.87 -3.03 4.68; Si -0.82 1.07 -5.49; Ti 1.52 -0.32 -5.48; Si 2.73 -3.72 -3.39; Si 5.33 1.60 1.34; N 5.01 -1.73 2.24; Ti 3.86 2.53 3.49; Si -0.88 -1.67 -5.53; N 3.41 -4.18 2.28; Si -2.13 4.36 -3.29; Ti -1.02 -4.68 3.47; Si -4.48 -3.71 -1.12; N 3.61 -0.84 4.71; N 2.00 -3.23 4.65; Ti -4.40 -2.41 -3.37; Si 5.07 0.34 -3.29; Ti 0.87 1.08 5.92; Ti -0.76 -1.36 5.91; Si 1.47 2.43 -5.44; Si 2.61 4.49 -3.31; N -3.36 2.23 4.67; Si 0.42 -5.12 -3.44; Ti 5.09 -0.12 3.54; Ti 1.93 -4.90 3.43; Ti -0.33 5.36 3.32; Ti -3.21 -0.34 -5.47; Si -4.35 3.26 -3.31; Ti -2.02 1.29 5.95; Ti -5.04 -1.88 3.52; Ti 2.13 -1.58 5.90; Si 1.59 -3.03 -5.55; N 1.10 4.41 4.68; Ti -4.72 3.12 3.37; N 1.31 6.08 2.19; Ti 2.67 5.95 -1.23; N -3.75 -2.84 4.74; Ti 2.65 5.07 3.46; N 5.45 3.14 2.27; Ti -0.86 3.84 -5.42; Si -3.27 2.40 -5.40; N -5.34 -3.49 2.26; Si 3.91 1.09 -5.44; Si 5.07 3.12 -3.31; N -1.78 4.63 4.68; N -4.96 -0.18 4.68; Si 5.11 4.41 -1.10; Ti -3.91 -4.51 3.41; Si 3.91 -1.73 -5.45; Ti -0.38 3.68 5.97; Si -3.13 -3.05 -5.53; Ti -3.64 -1.12 5.99; Ti 3.76 0.84 5.96; Ti -0.80 -4.42 -5.55; Ti 0.51 -3.96 5.92; N -0.63 0.35 7.15; N 5.27 1.56 4.74; N 0.41 -5.62 4.66; Si 4.38 5.85 0.62; Ti 2.49 3.45 5.99; Si -4.23 -4.95 -3.44; Ti -2.37 -3.73 5.94; Ti -5.31 -5.14 0.96; N 4.03 4.17 4.70; N 2.25 0.13 7.15; Ti -2.00 -6.44 -3.30; N 0.63 -2.29 7.12; N 4.17 5.83 2.31; N -2.50 -5.42 4.67; N 4.90 -3.46 4.69; N -4.01 -6.13 2.15; Ti 3.87 3.82 -5.43; Si 1.55 5.26 -5.48; N 0.97 2.74 7.19; Si -4.25 -6.33 -1.51; Si 1.57 1.11 -7.54; Ti -0.77 -0.29 -7.75; N -2.24 -2.08 7.20; Ti -3.28 3.88 5.94; Ti -4.89 1.48 5.93; Si -0.81 2.45 -7.53; Ti 3.40 -4.16 5.92; N -3.50 0.55 7.18; N -1.90 2.96 7.20; Ti 5.01 -1.78 6.00; Si 1.54 -1.72 -7.71; Si -5.68 -1.69 -5.47; Ti 5.58 4.87 3.39; Si -3.14 1.12 -7.52; Si -0.80 -2.95 -7.66; Ti 0.73 -0.62 8.33; N 3.49 -2.49 7.21; Ti 5.12 5.86 -3.27; Si -3.25 -1.75 -7.66; Ti 1.23 6.04 5.91; N 3.88 2.50 7.19; N -0.99 -4.70 7.14; Ti 3.92 -0.33 -7.66; Si -3.21 -5.83 -5.51; Ti 5.39 3.23 5.95; Ti -2.12 -0.43 8.41; Ti 1.53 3.86 -7.63; Ti -5.23 -3.52 5.98; Ti -0.53 1.99 8.46; Si 3.85 2.41 -7.57; N -5.38 -5.21 4.71; N 5.12 -0.09 7.23; N 1.88 -4.89 7.15; Si 4.78 7.39 -1.29; Ti 2.35 1.81 8.43; Ti -0.84 -3.04 8.37; Ti -5.59 -4.41 -5.46; N -0.29 5.33 7.21; Ti -3.17 3.82 -7.48; Ti 1.57 -4.46 -7.68; N -5.11 -1.85 7.22; Si 3.96 -3.09 -7.59; N 2.58 5.11 7.18; N -4.78 3.18 7.17; Si -0.77 5.19 -7.57; Ti 3.59 -0.79 8.47; Ti 1.98 -3.22 8.43; Ti 4.09 5.83 5.91; N -3.88 -4.47 7.22; Ti -3.41 2.21 8.43; Si 3.89 6.54 -5.49; Ti -5.54 -6.87 3.36; Ti -3.98 -6.15 5.98; Ti -5.60 -0.32 -7.66; Ti -3.22 -4.47 -7.74; N 0.86 1.02 9.47; Ti 1.10 4.40 8.43; Si -0.82 -5.82 -7.64; Ti -3.72 -2.80 8.49; N -0.65 -1.35 9.59; Ti -4.97 -0.17 8.45; Si -6.44 -7.38 -0.63; N 5.62 6.56 4.66; N -2.02 1.20 9.53; Si 6.31 5.21 -5.46; Ti -1.84 4.62 8.50; Si -5.54 -2.99 -7.61; Ti -6.74 -6.54 -3.21; Ti 0.38 1.76 -9.77; N 2.01 -1.47 9.65; Si -2.09 0.70 -9.74; Si 3.98 5.22 -7.58; Ti 5.26 1.59 8.45; Ti 0.41 -5.61 8.39; Si 2.76 0.64 -9.73; Si 0.37 -1.19 -10.07; Ti 3.99 4.20 8.40; Si -1.93 3.09 -9.54; Ti -2.51 -5.39 8.39; N 5.49 4.90 7.19; Ti 4.85 -3.43 8.46; N 0.51 -3.99 9.55; N -3.55 -1.18 9.69; N 3.77 0.88 9.64; Si 0.29 -3.71 -9.72; Ti -2.09 -2.33 -9.99; N 2.49 3.47 9.59; Si -5.51 -7.16 -5.36; Si -4.16 -0.72 -9.67; Si 2.70 3.14 -9.71; N -2.24 -3.81 9.67; Ti 2.83 -2.53 -9.95; N -0.41 3.65 10.10; N -4.90 1.48 9.50; Si 0.32 4.60 -9.77; Ti -4.37 1.84 -9.75; N 4.89 -1.70 9.63; N -3.41 3.84 9.74; Si -5.61 -5.91 -7.43; Si 5.12 -1.48 -9.68; N 3.32 -4.15 9.70; Ti 5.03 1.73 -9.81; Ti -5.40 -5.16 8.50; Si -2.12 -5.01 -9.97; N -5.49 -6.85 7.23; Ti 6.28 7.94 -5.44; N -5.21 -3.41 9.75; Si -4.91 -4.06 -9.67; N 5.38 3.34 9.71; Ti 2.82 5.86 -9.80; Si 6.24 6.52 -7.55; N 1.19 6.04 10.07; Si 5.04 4.36 -9.82; N 4.10 5.87 9.48; N -3.96 -6.13 9.51; Ti 5.58 6.59 8.40; Ti -4.41 -6.53 -9.60; Si 5.21 7.21 -9.74; Si -6.56 -8.01 -9.64"}, "run_times": ["relaxations with the learned potential PET-MAD, which propose the guest's sites, 4 runs (96 to 253 atoms): 245 to 1,079 s each on 16 vCPUs (AMD EPYC, Intel Xeon).", "r²SCAN relaxation, 11 runs (96 to 97 atoms): 132 to 335 s each on 8 vCPUs (AMD EPYC, Intel Xeon).", "r²SCAN single point, with a search for lower electronic states, in the DFT code, 3 runs (96 to 97 atoms): 451 to 560 s each on 8 vCPUs (AMD EPYC).", "PBEsol stresses of the perfect crystal, for its lattice, in the DFT code (6 atoms): 76 s on 16 vCPUs (AMD EPYC).", "PBEsol single point, with a search for lower electronic states, in the DFT code, 2 runs (96 to 97 atoms): 316 to 319 s each on 8 vCPUs (AMD EPYC).", "RPBE stresses of the perfect crystal, for its lattice, in the DFT code (6 atoms): 59 s on 16 vCPUs (AMD EPYC).", "RPBE single point, with a search for lower electronic states, in the DFT code, 2 runs (96 to 97 atoms): 223 to 255 s each on 8 vCPUs (AMD EPYC).", "r²SCAN relaxation, 13 runs (253 to 254 atoms): 460 to 2,761 s each on 16 vCPUs (AMD EPYC, AMD EPYC 9755, Intel Xeon).", "r²SCAN single point, with a search for lower electronic states, in the DFT code, 3 runs (253 to 254 atoms): 1,113 to 1,413 s each on 32 vCPUs (AMD EPYC, Intel Xeon).", "r²SCAN single point, with a search for lower electronic states, in the DFT code, 9 runs (253 to 254 atoms): 63 to 200 s each on one H100.", "PBEsol single point, with a search for lower electronic states, in the DFT code, 7 runs (253 to 254 atoms): 38 to 73 s each on one H100.", "RPBE single point, with a search for lower electronic states, in the DFT code, 7 runs (253 to 254 atoms): 38 to 91 s each on one H100.", "r²SCAN relaxation, 17 runs (253 to 254 atoms): 33 to 94 s each on one H100."]}